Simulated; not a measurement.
{"formula": "CdFe2O4", "space_group": "Fd-3m", "property": "surface energy and band edges", "of": {"face": "(1 1 1)", "termination": "half a plane of Fe, with Cd at 0.63 Å beneath it as cut"}, "method": {"name": "r²SCAN+U (U = 2.5 eV on Fe) on a slab, with HSE06 for the band edges that are marked so", "program": "dft"}, "notes": ["The cut leaves half of one plane on each side, and a face that ends in a whole plane can have very different values.", "The cut breaks 9.1 Fe–O (2.04 to 2.05 Å) and 6.1 Cd–O (2.15 Å) bonds per nm², for the two new faces together.", "With a U, the d or f electrons at a face may have several states, and no other was sought.", "The slab is bare and stoichiometric. A learned potential (PET-OMat) chose its cut and starting positions, from which r²SCAN+U relaxed it, with its middle held.", "The remaining notes are on the crystal's structure and ground state.", "In our tests on oxides, the gap in r²SCAN with a U missed measured ones by 0.5 eV on average, and was about as often too wide as too narrow.", "r²SCAN+U can choose the wrong magnetic order, or give one to a crystal that really has none."], "caution": "Some of these results are doubtful; see the notes after them.", "values": {"surface_energy_J_per_m2": null, "ionisation_energy_eV": null, "electron_affinity_eV": null}, "structure": {"origin_choice": 2, "cell": {"a": 8.733}, "sites": [["Cd", "8a", 0.125, 0.125, 0.125], ["Fe", "16d", 0.5, 0.5, 0.5], ["O", "32e", 0.2673, 0.2673, 0.2673]], "relaxed_in": "r²SCAN+U (U = 2.5 eV on Fe)", "starting_structure": "a calculated one from the Materials Project", "slab": {"atoms": 112, "thickness_A": 20.2, "surface_cell": {"a": 6.19, "b": 10.67, "gamma": 90.0}}}, "ground_state": {"method": "r²SCAN+U", "program": "dft", "energy_above_hull_meV_per_atom": 15, "magnetic_order": "antiferromagnetic"}, "notes_on_the_results": {"notes": ["Those differ slightly, which adds to the error of any difference between the runs, and can by itself fail a check.", "The slab, or the cell that it's set against, may not have kept the crystal's state of spins and orbitals, since the slab has under a quarter of that cell's gap. So its figures are unreliable, and none is given as a value.", "The remaining notes are on the crystal's structure and ground state.", "In its magnetic order, a distortion strains the crystal by up to 0.5%, which is averaged out in the structure that is given."], "on_the_method": {"known_error": "None applies, since it gives no value."}}, "run_times": {"this_property": ["The learned potential PET-OMat, first guess at the structure, which DFT may not use (28 atoms): 12 s on 4 vCPUs (Intel Xeon).", "The learned potential PET-OMat, screening and relaxations of candidate slabs, 5 runs: from 1.7 min (at most 96 atoms, 1 face) to 10 min (at most 184 atoms, 2 faces) on 16 vCPUs (AMD EPYC), summing to 23 min.", "r²SCAN+U single point, 21 runs (spin-polarised): from 23 s (28 atoms, 105 k-points) to 16 min (168 atoms, 4 k-points, cell with vacuum) on 16 vCPUs, summing to 1.8 h.", "r²SCAN+U single point, 4 runs (28 atoms, spin-polarised): from 17 s (48 k-points) to 59 s (40 k-points) on 4 vCPUs (AMD EPYC), summing to 2.7 min.", "r²SCAN+U single point, 3 runs (spin-polarised, cell with vacuum): from 15 min (112 atoms, 54 k-points) to 58 min (168 atoms, 30 k-points) on 32 vCPUs, summing to 98 min.", "r²SCAN+U relaxation in a fixed cell, 6 runs (spin-polarised, cell with vacuum): from 4.4 min (112 atoms, 4 k-points, 10 steps) to 77 min (168 atoms, 6 k-points, 15 steps) on 16 vCPUs (AMD EPYC), summing to 1.8 h.", "r²SCAN+U single point with band energies, 3 runs (spin-polarised, cell with vacuum): from 11 min (112 atoms, 15 k-points, bands at 17 k-points) to 28 min (168 atoms, 9 k-points, bands at 14 k-points) on 16 vCPUs (AMD EPYC), summing to 52 min.", "r²SCAN+U single point with band energies (28 atoms, 32 k-points, bands at 1 k-point, spin-polarised): 28 s on 4 vCPUs (AMD EPYC).", "HSE06 single point with band energies (28 atoms, 32 k-points, bands at 3 k-points, spin-polarised): 4.1 min on 16 vCPUs (AMD EPYC).", "HSE06 single point, 3 runs (spin-polarised, cell with vacuum): from 8.3 min (112 atoms, 2 k-points) to 17 min (112 atoms, 4 k-points) on 16 vCPUs (AMD EPYC), summing to 38 min.", "r²SCAN+U single point (84 atoms, 12 k-points, spin-polarised, cell with vacuum): 22 min on 16 vCPUs (AMD EPYC).", "Together these used 148 vCPU-hours.", "These runs were for 7 cuts of its faces together."]}}